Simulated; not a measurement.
{"formula": "Sr2IrPt3Sb4", "space_group": "P-4m2", "property": "Bader charges", "method": {"name": "r²SCAN, with Bader's analysis of the density", "program": "our DFT code", "known_error": "In our tests on over 100 crystals, our DFT code's and VASP's mean charges of an element differed by 0.01 e in the median, and by about 0.3 e at most, in perchlorates, where our DFT code's match a calculation with all the electrons."}, "notes": ["Sites are numbered by element in the order of the structure's list, and are given only where an element's atoms differ by 0.05 e or more.", "A Bader charge is not an oxidation state: in a salt it's usually smaller, and in an alloy it also counts how the atoms share the space.", "Our own script averages the atoms' charges, and gives any maximum of the density on a bond between two like atoms of a non-metal or metalloid to those atoms.", "Electrons between the atoms, as in an electride, count as an atom's unless the density has a maximum there.", "The values leave out spin–orbit coupling."], "values": {"mean_charges_e": {"Sr": 1.45, "Ir": -0.95, "Pt": -1.1, "Sb": 0.33}, "charges_of_unlike_sites_e": {"Pt1": -0.92, "Pt2": -1.19}, "mean_basin_volumes_Å3": {"Sr": 19.0, "Ir": 25.1, "Pt": 25.8, "Sb": 22.8}}, "structure": {"cell": {"a": 4.693, "c": 10.515}, "sites": [["Sr", "2g", 0, 0.5, 0.2437], ["Ir", "1a", 0, 0, 0], ["Pt", "1b", 0.5, 0.5, 0], ["Pt", "2g", 0, 0.5, 0.6259], ["Sb", "1c", 0.5, 0.5, 0.5], ["Sb", "1d", 0, 0, 0.5], ["Sb", "2g", 0, 0.5, 0.8775]], "relaxed_in": "r²SCAN", "starting_structure": "a calculated one from the Alexandria database"}, "ground_state": {"method": "r²SCAN", "program": "our DFT code", "energy_above_hull_meV_per_atom": 66, "magnetic_order": "none"}, "run_times": {"this_property": ["Our DFT code, r²SCAN single point with Bader charges (10 atoms, 384 k-points): 30 s on 4 vCPUs (AMD EPYC)."]}}